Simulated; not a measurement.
{"formula": "HoPt2Si2", "space_group": "P4/nmm", "property": "optical response and colour of a metal", "method": {"name": "r²SCAN", "program": "our DFT code", "known_error": "In our tests on 21 metals, its reflectance near 633 nm missed the measured one by 4 percentage points in the median, but by 19 to 28 in copper, TiN and AuAl₂, and in an earlier test by 38 in VN."}, "notes": ["The spectrum is that of independent particles, without local fields or spin–orbit coupling. The free electrons' damping isn't calculated, but taken as 0.1 eV. The transitions between bands are smeared by 0.1 eV, and their lifetimes, which would smooth peaks and dips, are left out.", "A reflectance is a flat surface's at normal incidence, and the colour is that of its mirror reflection in daylight. They and ε are means over polarisations. The film is free-standing and has that mean ε, and the sunlight is AM1.5G. The sphere is far smaller than the wavelength, and a value for a range is a mean over photon energy. The dip is the lowest clear local minimum from 390 to 750 nm, and its place is only rough.", "The 4f electrons of Ho are held in the core, so every transition from or to them is missing.", "The lowest plasmon is taken as the first energy at which ε₁ rises through zero with an ε₂ under 2, or under 5 if that zero is sharp. The strongest peak of energy loss can lie far higher. Over 8 eV ε₁ often grazes zero, so the plasmon can be many eV wide, and another zero could have counted. Its energy hasn't been tested against measurement.", "The remaining notes are on the crystal's structure and ground state.", "Ho is calculated as trivalent, with its 4f electrons held in the core, so their moment and levels are left out. Its PAW file is pslibrary's, regenerated with an added f projector that was set by agreement with VASP.", "The ground state's values with spin–orbit coupling are our DFT code's without it, plus the changes that VASP finds in r²SCAN, since our DFT code can't add it with our PAW files that hold 4f electrons in the core."], "structure": {"origin_choice": 2, "cell": {"a": 4.15, "c": 9.864}, "sites": [["Ho", "2c", 0.25, 0.25, 0.2524], ["Pt", "2a", 0.75, 0.25, 0], ["Pt", "2c", 0.25, 0.25, 0.6252], ["Si", "2b", 0.75, 0.25, 0.5], ["Si", "2c", 0.25, 0.25, 0.8655]], "relaxed_in": "r²SCAN", "starting_structure": "a calculated one from the Materials Project"}, "values": {"unscreened_plasma_energy_of_free_electrons_eV": 5.11, "least_unscreened_plasma_energy_over_polarisations_eV": 4.13, "polarisation_of_plasmon_and_onset": "across c", "lowest_plasmon_eV": 18.8, "interband_onset_eV": null, "reflectance_percent": {"450 nm": 35, "550 nm": 41, "633 nm": 47, "650 nm": 49}, "permittivity_at_633_nm": {"ε1": -2.3, "ε2": 11}, "dip_in_reflectance": {"wavelength_nm": 460, "reflectance_percent": 35}, "interband_ε2": {"0.5 eV": 42, "0.75 eV": 21, "1 eV": 17, "1.25 eV": 19, "1.5 eV": 17, "2 eV": 10, "3 eV": 10, "5 eV": 8.8}, "plasmonic_quality_−ε1/ε2_at_633_nm": 0.21, "colour_CIELAB": {"L*": 71, "a*": 0, "b*": 7, "C*": 7}, "sunlight_absorbed_by_an_opaque_piece_percent": 44, "daylight_through_a_10_nm_film_percent": 40, "width_of_hyperbolic_range_eV": 0.0, "absorption_of_a_small_sphere_in_water_um2_per_um3": {"400 to 700 nm": 20, "700 to 1350 nm": 7.8}, "mean_interband_ε2_from_800_to_2500_nm": 21}, "ground_state": {"method": "r²SCAN", "program": "our DFT code", "energy_above_hull_meV_per_atom": 0, "magnetic_order_without_4f_moments": "none"}, "notes_on_the_results": {"notes": ["The free electrons' plasma energy is 5.11 eV (5.5 across c and 4.1 along c). The plasmon is given for light polarised across c, where the crystal conducts best. That polarisation's ε₁ first rises through zero at 1.98 eV, but with an ε₂ of 8.9 that is too damped to count as a plasmon. The lowest zero that is sharp, or has little loss, is the plasmon at 18.80 eV.", "For light polarised across c, the ε₂ of the transitions between bands is already over 1 at 0.3 eV, the lowest energy that is looked at, so no onset is given. A clear window, in which it stays under 1 just above the plasmon, is looked for only where the plasmon lies under 5 eV.", "At 633 nm, by axis, ε is −0.26 + 9.0i across c and −6.3 + 15i along c. Depending on the polarisation, it reflects 41% across c and 59% along c, a contrast of 18 points.", "The absorption of a small sphere of it in water has no strong, clear peak between 0.5 and 5 eV, but rises to 47 μm² per μm³ by 5 eV. The sphere's plasmon needs ε₁ near −3.5 and a small ε₂.", "From 5.52 eV to 6.30 eV, ε₁ is negative for one polarisation and positive for another, and that is the widest of several such stretches. But to count as hyperbolic it has to be larger in size than ε₂ in both, and no such range is 0.05 eV wide. Within that stretch it comes nearest at 5.72 eV, where ε is 1.3 + 7.2i across c and −0.97 + 8.2i along c."]}, "run_times": {"this_property": ["Our DFT code, r²SCAN single point with independent-particle optics (10 atoms, 384 k-points, 81 empty bands): 17 min on 4 vCPUs (AMD EPYC)."]}}